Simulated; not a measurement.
{"material": "amorphous As₃₁Sb₁₄Te₅₅", "family": "chalcogenide glasses", "design": {"Ge": 0, "As": 31, "Sb": 14, "Si": 0, "Ga": 0, "chalcogens": {"Te": 100}}, "nominal_atomic_percent": {"As": 31, "Sb": 14, "Te": 55.0}, "method": "One small cell of this glass, which a learned potential quenched from the melt. r²SCAN-D3 in the DFT code relaxed the atoms without spin, in a cell whose volume the potential had set, and HSE06 was run on the result. A gap lies between a cell's highest filled and lowest empty levels at Γ. The gap without tail states leaves about four orbitals per hundred atoms out of each band. The formation energy is from the elements' crystals, with no correction. The quench is many orders of magnitude faster than any real melt's, and the glass has no hydrogen or pores, so a deposited film may be denser or lighter. This composition may crystallise or unmix when it is really melted. In tests r²SCAN-D3 lowered the potential's resting cells by 20 to 75 meV/atom, so the potential's structures are approximate. No glass with Sb and without Ge was compared with measurements. In such selenides this potential has given Sb four Se at 2.72 Å, where measured Ge–Ga–Sb–Se glasses have three at 2.58 Å, so this network may be its artefact.", "check_against_measurements": "None of these values has been checked against measurements.", "atoms_in_the_cell": {"As": 25, "Sb": 11, "Te": 44}, "shows_crystalline_order": false, "formation_energy_ev_per_atom": 0.079, "r2scan_gap_ev": 0.483, "r2scan_gap_without_tail_states_ev": 0.924, "hse06_gap_ev": 0.774, "hse06_gap_without_tail_states_ev": 1.225, "relaxation": {"converged": true, "steps": 14, "energy_change_ev": -2.425, "largest_force_left_ev_per_angstrom": 0.053}, "structure_from_the_learned_potential": {"cubic_cell_side_angstrom": 13.748, "positions_angstrom": {"As": [[8.513, 2.0, 7.588], [8.103, 2.697, 3.883], [3.322, 6.351, 0.294], [7.423, 6.405, 13.018], [7.902, 7.117, 3.112], [3.13, 4.291, 1.686], [7.66, 6.879, 9.049], [0.712, 0.469, 10.542], [8.573, 4.844, 10.193], [10.192, 0.234, 3.418], [0.434, 0.959, 0.651], [2.897, 2.523, 12.574], [10.572, 4.862, 8.708], [1.104, 5.148, 2.86], [9.508, 11.885, 11.852], [6.708, 3.925, 2.239], [0.995, 6.736, 13.216], [0.767, 3.009, 4.12], [7.189, 2.9, 9.497], [8.772, 13.509, 8.588], [5.454, 1.936, 1.375], [2.127, 6.492, 5.693], [0.204, 8.443, 1.134], [8.471, 0.23, 10.993], [0.432, 2.302, 12.285]], "Sb": [[13.473, 11.294, 11.936], [0.154, 10.06, 5.213], [3.209, 1.497, 10.037], [6.408, 1.657, 5.686], [0.205, 0.346, 5.931], [4.506, 11.966, 4.092], [11.488, 11.696, 2.688], [8.914, 2.566, 13.739], [7.185, 10.33, 11.345], [6.158, 12.742, 8.218], [11.886, 3.57, 4.953]], "Te": [[2.662, 9.395, 11.46], [13.38, 4.815, 0.689], [3.41, 7.264, 7.912], [3.146, 11.66, 7.397], [8.985, 10.8, 1.628], [12.116, 9.091, 13.111], [4.018, 1.279, 3.615], [2.19, 3.866, 6.167], [3.753, 5.263, 11.69], [5.072, 3.867, 8.295], [11.004, 0.487, 5.879], [10.398, 1.99, 11.353], [3.132, 0.647, 6.924], [12.142, 6.357, 4.168], [12.135, 13.189, 13.647], [6.261, 6.001, 6.807], [7.247, 10.169, 8.54], [0.649, 4.266, 9.437], [4.958, 7.897, 10.933], [8.947, 8.113, 11.649], [4.784, 9.076, 4.648], [7.499, 8.985, 4.972], [6.355, 7.944, 1.122], [4.778, 5.021, 3.634], [1.877, 10.42, 0.837], [5.257, 11.662, 1.366], [11.12, 10.317, 5.203], [6.371, 2.928, 12.523], [9.989, 7.261, 7.836], [7.242, 13.669, 1.358], [2.709, 13.68, 13.569], [12.225, 5.469, 10.666], [9.593, 5.3, 0.35], [7.114, 12.69, 5.124], [8.917, 4.64, 5.412], [1.186, 8.273, 9.281], [11.523, 2.291, 2.381], [11.297, 11.451, 9.995], [0.209, 11.639, 7.63], [4.933, 13.14, 10.815], [13.41, 7.035, 6.609], [0.829, 12.451, 3.59], [13.111, 1.859, 8.722], [10.042, 8.216, 2.014]]}}, "structure_relaxed_by_dft": {"cubic_cell_side_angstrom": 13.748, "positions_angstrom": {"As": [[8.647, 1.859, 7.632], [8.203, 2.682, 4.094], [3.391, 6.216, 0.491], [7.473, 6.415, 12.934], [8.164, 7.034, 2.922], [3.097, 4.091, 1.743], [7.5, 6.824, 8.984], [0.806, 0.373, 10.438], [8.451, 4.782, 10.107], [10.363, 0.333, 3.339], [0.276, 1.166, 0.41], [2.925, 2.368, 12.522], [10.481, 4.836, 8.695], [1.13, 5.107, 2.86], [9.574, 11.936, 11.833], [6.846, 3.824, 2.393], [1.109, 6.777, 13.418], [0.663, 3.218, 4.397], [7.137, 2.815, 9.383], [8.746, 13.377, 8.667], [5.616, 1.958, 1.326], [1.673, 7.036, 5.671], [0.38, 8.521, 1.264], [8.417, 0.238, 11.015], [0.473, 2.326, 11.978]], "Sb": [[13.391, 11.428, 11.84], [0.081, 9.968, 5.071], [3.339, 1.345, 10.063], [6.618, 1.444, 5.838], [0.184, 0.213, 5.923], [4.52, 11.848, 4.121], [11.587, 11.756, 2.533], [9.093, 2.694, 13.599], [7.328, 10.404, 11.532], [6.159, 12.699, 8.378], [11.859, 3.941, 5.021]], "Te": [[2.729, 9.678, 11.766], [13.466, 4.788, 0.683], [3.064, 7.928, 7.71], [3.202, 11.906, 7.362], [8.97, 10.831, 1.717], [12.31, 9.164, 13.21], [3.707, 1.014, 3.812], [2.231, 4.458, 6.174], [3.786, 5.336, 11.783], [5.056, 3.95, 8.303], [11.044, 0.391, 5.837], [10.326, 2.124, 11.118], [3.315, 0.878, 6.624], [11.936, 6.65, 4.127], [12.045, 13.288, 13.499], [6.262, 5.955, 6.683], [6.806, 10.029, 8.773], [0.483, 4.473, 9.039], [4.749, 7.895, 11.221], [8.997, 8.153, 11.61], [4.681, 8.752, 4.337], [7.368, 8.643, 4.901], [6.387, 7.765, 1.17], [4.75, 4.704, 3.73], [2.359, 10.149, 0.749], [5.387, 11.741, 1.378], [11.102, 10.406, 5.084], [6.408, 2.973, 12.763], [9.835, 7.286, 7.914], [7.298, 13.698, 1.327], [2.65, 0.065, 0.076], [12.132, 5.336, 10.706], [9.771, 5.442, 0.111], [7.206, 12.472, 5.182], [8.688, 4.715, 5.647], [0.887, 7.367, 9.424], [11.674, 2.525, 2.553], [11.301, 11.371, 9.92], [0.366, 11.51, 7.542], [4.971, 13.054, 11.023], [12.995, 7.168, 6.783], [1.007, 12.154, 3.495], [13.168, 1.561, 8.554], [10.147, 8.351, 1.759]]}}, "run_times": ["a learned potential's quench at 0.5 K/ps in LAMMPS, 4 melts to a run, 4 runs (400 atoms): 5,072 to 5,551 s each on 4 vCPUs (AMD EPYC).", "a learned potential's quench of 6 small cells in LAMMPS (80 atoms): 220 s on 4 vCPUs (AMD EPYC).", "r²SCAN-D3 relaxation, 6 runs (80 atoms): 167 to 404 s each on 16 vCPUs (AMD EPYC, Intel Xeon).", "r²SCAN-D3 single point, 6 runs (80 atoms): 10 to 20 s each on 16 vCPUs (AMD EPYC, Intel Xeon).", "HSE06 single point, 6 runs (80 atoms): 53 to 77 s each on 16 vCPUs (AMD EPYC, Intel Xeon)."]}